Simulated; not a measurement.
{"fragment": "Rh(acac)3", "formula": "RhC15H21O6", "covered_by": "CH3*, 4 in the cell, or 2.5 a nm²", "abbreviations": {"acac": "acetylacetonate, C5H7O2"}, "face": "Rh(111)", "about": "Part of a network of reactions for the thermal atomic layer deposition of Rh on itself. The slab was cut from the crystal at rev-vdW-DF2's lattice (a = 3.811 Å), and is 6.6 Å thick, with its lowest 50% of atoms held. In rev-vdW-DF2's tests of this slab with Cl, CO and an adatom, a finer k-mesh than the energies' moved an energy of adsorption by up to 0.01 eV (0.6%), a wider cell (where the site was the same) by 0.04 eV (2.1%), and more held layers by 0.06 eV (3.0%), where the percentages are of those energies' mean size. The clean slab has no moment in rev-vdW-DF2, but r²SCAN+rVV10 has a magnetic state that is 3 meV an atom lower, which isn't used.", "method": "Plane-wave PAW DFT in our DFT code. rev-vdW-DF2 made the structures and vibrations, from starts that learned potentials proposed, and r²SCAN+rVV10, optB88-vdW and RPBE are single points on those structures. optB88-vdW is close kin to rev-vdW-DF2, so their agreement shows little. RPBE has no dispersion, so it binds large fragments too weakly, to the slab and to each other. A star marks what is adsorbed. Energies are electronic, with no zero-point energy unless they say so. PET-MAD ran with D3 dispersion. The slab is Rh100, with its lowest 50 atoms held, in a cell of 1.57 nm² by 27.5 Å, with a dipole correction. Its k-mesh is 2×2 shifted for structures and 3×3 for energies, which are extrapolated from a Gaussian smearing of 0.2 eV. Each energy had a search for lower electronic states. rev-vdW-DF2's also tested for a magnet, and the other methods have spin only where it found one. In a bond or a structure the slab's atoms are marked (s) and the layer's (l), and z is from the slab's highest atom under the layer alone. Atoms count as bonded within 1.22 times the sum of their covalent radii plus 0.1 Å, and hollows of different stacking aren't told apart. Wavenumbers are with the slab held still, so by the reduced mass the stretch of a bond to one of its atoms is too low, by up to about half where that atom is much the lighter. The layer is held still too, so the stretch of a heavy atom's bond to one of its light atoms can be several times too low. The layer's copies are spectators, and whatever the equation names is added to them. Every structure has that same count, which stay whole on the slab but are arranged anew, and its energy is taken against the layer alone, as its own search arranged it, which needn't be the lowest way. What is added can squeeze the spectators into the rest of a small cell, which can cost more than on a wide face at this coverage. Only a metal atom that is added, bare or in a complex, may bond to spectators, and not if one of its ligands is their like. Any other bond to one counts as another species, and so as another step. Whether such a layer would form, or last at a process's temperature, isn't tested here.", "the_layer_alone_in_rev-vdW-DF2": {"copies_by_their_bonds": {"C to 3 Rh": 4}}, "known_errors": ["Against 9 binding energies of H, O and small molecules on Ru, Rh and Ir, derived from measurements, the mean absolute error was 0.33 eV (29% of the mean size) in rev-vdW-DF2, 0.49 (43%) in r²SCAN+rVV10, 0.33 (29%) in optB88-vdW and 0.29 (25%) in RPBE. In rev-vdW-DF2, all of them were too strong. RPBE's error is mostly that of NH₃ and two alkanes, which it binds too weakly or not at all. In rev-vdW-DF2, 7 differences between them of over 0.2 eV (0.61 on average) were 25% off, and 100% had the right sign. So rev-vdW-DF2 missed our pass mark (0.2 eV and 25%, with differences under 50% off and 85% right in sign). Trends between faces are barely tested. No measured case had a halogen, a precursor or a large ligand, or was on Mo or a compound.", "In all 26 whole reactions that were checked against tabulated enthalpies (of metal halides, carbonyls and RuO₄), all four methods put the way from the gaseous precursor to the film too far uphill, by a mean 1.6 to 1.9 eV a molecule (47% to 57% of the mean size). Their spread doesn't show this error, and how it's shared among the steps is unknown.", "That check is of clean faces. Among spectators only two values were checked, water's binding among O on Ru and CO's barrier to burning among O on Rh (with 0.44 of a layer, against the measured 0.5), and the mean absolute error was 0.18 eV (20% of the mean size) in rev-vdW-DF2, 0.33 (37%) in r²SCAN+rVV10, 0.18 (21%) in optB88-vdW and 0.27 (30%) in RPBE. These are too few for a pass.", "A lower arrangement may exist. A fragment that is no step's reactant has seldom had such a start.", "Of 161 random states and tops on covered faces, a search twice as long from another seed found one lower by over 0.1 eV for 29 (18%), by 1.12 eV at most, and only a higher one for 25. It found one for 1 of the 2 that had none.", "In 14 random cases with no spin in the narrower cells, VASP's r²SCAN+rVV10 gave the saddles' heights over their two ends within 0.008 eV of this program's on average (1.0% of their mean size), and 0.04 eV at worst."], "search": "The learned potential PET-MAD relaxed 56 starts, and then 32 changes to the lowest. The starts brought the free molecule down onto the layer or into a hole in it, or took its poses from the clean face, so a lower form may lie behind a barrier. Another learned potential relaxed the lowest again. DFT relaxed 5 of the proposed structures.", "reaction": "Rh(acac)3(g) → Rh(acac)3*", "its_energy_eV": {"covered": {"rev-vdW-DF2": -2.2, "r²SCAN+rVV10": -2.86, "optB88-vdW": -2.72, "RPBE": 1.67, "range": "4.53 eV, 192% of their mean size (0.66 eV without RPBE)", "signs": "differ, but only by RPBE's"}, "clean": {"rev-vdW-DF2": -2.44, "r²SCAN+rVV10": -3.27, "optB88-vdW": -2.52, "RPBE": 1.55}}, "rise_from_the_clean_face_eV": {"rev-vdW-DF2": 0.24, "r²SCAN+rVV10": 0.42, "optB88-vdW": -0.2, "RPBE": 0.12, "range": "0.62 eV, 253% of their mean size (0.62 eV without RPBE)", "signs": "differ"}, "in_rev-vdW-DF2": {"bonded": "C to 1 Rh (×5); O to 1 Rh (×3)", "bonded_on_the_clean_face": "C to 1 Rh (×5); O to 1 Rh (×3)", "bonds_to_the_slab_Å": {"C8–Rh(s)": [2.19], "C10–Rh(s)": [2.17], "O15–Rh(s)": [2.04], "C34–Rh(s)": [2.15], "O35–Rh(s)": [2.08], "C36–Rh(s)": [2.16], "C38–Rh(s)": [2.19], "O43–Rh(s)": [2.2]}, "own_bonds_Å": {"C2–C6": 1.5, "Rh1–O7": 2.03, "C6–O7": 1.27, "C6–C8": 1.45, "C8–C10": 1.49, "C10–C11": 1.52, "Rh1–O15": 2.09, "C10–O15": 1.41, "C16–C20": 1.51, "Rh1–O21": 2.01, "C20–O21": 1.28, "C20–C22": 1.4, "C22–C24": 1.41, "C24–C25": 1.51, "Rh1–O29": 2.01, "C24–O29": 1.28, "C30–C34": 1.52, "Rh1–O35": 2.05, "C34–O35": 1.41, "C34–C36": 1.47, "C36–C38": 1.45, "C38–C39": 1.51, "Rh1–O43": 2.08, "C38–O43": 1.38}, "bader_charge_e": -0.78, "bader_charges_e": {"Rh1": 1.36, "C2": 0.01, "C6": 0.78, "O7": -1.05, "C8": -0.12, "C10": 0.42, "C11": 0.02, "O15": -0.95, "C16": 0.02, "C20": 0.73, "O21": -1.05, "C22": -0.06, "C24": 0.76, "C25": 0.02, "O29": -1.04, "C30": 0.02, "C34": 0.42, "O35": -0.96, "C36": -0.07, "C38": 0.48, "C39": 0.02, "O43": -0.98}, "work_function_eV": {"the_layer_alone": 4.51, "with_it": 3.79}, "wavenumbers_cm-1": "29 52 57 66 88 90 97 100 107 112 116 120 164 168 173 182 188 192 213 223 225 237 243 245 250 254 263 266 267 294 308 319 333 370 382 390 421 430 432 450 460 477 504 535 541 553 585 600 617 626 650 659 677 681 766 794 797 811 818 863 907 924 929 938 943 982 983 988 997 999 1002 1003 1012 1016 1018 1038 1051 1130 1151 1172 1185 1188 1224 1255 1310 1323 1330 1336 1339 1344 1347 1379 1385 1392 1400 1409 1410 1415 1416 1417 1418 1421 1422 1427 1454 1469 1507 1541 2794 2849 2896 2922 2923 2928 2950 2952 2974 2992 2993 3006 3006 3009 3011 3012 3025 3042 3051 3052 3111", "to_the_nearest_spectators_Å": ["H33–H(l) 2.26", "H3–H(l) 2.40", "H3–H(l) 2.43"], "structure_Å": "Rh1 0.00 0.00 3.11; C2 -3.90 1.52 3.59; H3 -4.54 1.78 2.74; H4 -4.04 2.28 4.38; H5 -4.20 0.54 4.00; C6 -2.46 1.49 3.18; O7 -1.69 0.80 3.91; C8 -2.04 2.36 2.09; H9 -2.73 3.23 2.08; C10 -0.61 2.80 2.02; C11 -0.15 3.81 3.07; H12 0.89 4.13 2.86; H13 -0.80 4.69 3.07; H14 -0.18 3.33 4.06; O15 0.29 1.71 1.95; C16 0.25 -2.83 6.32; H17 0.87 -2.89 7.21; H18 0.41 -3.72 5.69; H19 -0.81 -2.84 6.61; C20 0.53 -1.59 5.51; O21 -0.18 -1.51 4.44; C22 1.50 -0.68 5.94; H23 2.02 -0.92 6.86; C24 1.82 0.55 5.33; C25 2.88 1.43 5.93; H26 2.48 2.45 6.07; H27 3.24 1.05 6.90; H28 3.72 1.51 5.23; O29 1.30 1.02 4.26; C30 -2.52 -2.82 3.02; H31 -2.70 -3.90 2.97; H32 -2.22 -2.53 4.04; H33 -3.45 -2.29 2.76; C34 -1.43 -2.41 2.04; O35 -1.32 -1.01 1.92; C36 -0.13 -3.10 2.14; H37 -0.19 -4.11 2.56; C38 1.19 -2.51 2.16; C39 2.30 -3.28 2.84; H40 2.14 -4.36 2.79; H41 3.28 -3.04 2.38; H42 2.36 -2.95 3.90; O43 1.45 -1.15 2.16; Rh(s) -2.17 1.55 0.07; Rh(s) -0.69 3.81 0.11; Rh(s) 0.64 1.53 -0.05; Rh(s) -2.05 -3.09 0.10; Rh(s) -0.78 -0.76 -0.07; Rh(s) 0.67 -3.15 0.13; Rh(s) 1.96 -0.80 0.05; H(l) -5.27 -3.43 2.07; H(l) -6.52 0.45 2.47; H(l) -6.59 3.07 2.60"}, "run_times": ["a search for a fragment's layers with the learned potential PET-MAD (200 atoms): 8,396 s on 16 vCPUs (Intel Xeon).", "anneals by molecular dynamics, and relaxations with a learned potential, and not DFT (116 atoms): 115 s on one shared H100.", "relaxations with a learned potential, and not DFT, 2 runs (116 to 159 atoms): 1 to 3 s each on one shared H100.", "rev-vdW-DF2 relaxation of a slab in our DFT code, 10 runs (116 to 159 atoms): 98 to 1,484 s each on 16 vCPUs (AMD EPYC, Intel Xeon).", "rev-vdW-DF2 single point on a slab in our DFT code, with a search for lower electronic states, 3 runs (116 atoms): 145 to 1,110 s each on 16 vCPUs (AMD EPYC, Intel Xeon).", "a search for a fragment's poses with the learned potential PET-MAD (143 atoms): 920 s on 16 vCPUs (AMD EPYC).", "a search for a fragment's poses among spectators with the learned potential PET-MAD (159 atoms): 1,014 s on 16 vCPUs (Intel Xeon).", "r²SCAN+rVV10 single point on a slab in our DFT code, with a search for lower electronic states, 2 runs (116 to 159 atoms): 546 to 899 s each on 16 vCPUs (AMD EPYC, Intel Xeon).", "optB88-vdW single point on a slab in our DFT code, with a search for lower electronic states, 2 runs (116 to 159 atoms): 207 to 461 s each on 16 vCPUs (Intel Xeon).", "RPBE single point on a slab in our DFT code, with a search for lower electronic states, 2 runs (116 to 159 atoms): 102 to 115 s each on 16 vCPUs (AMD EPYC).", "a run of our DFT code that needed more memory (159 atoms): 1,367 s on 16 vCPUs (AMD EPYC).", "rev-vdW-DF2 single point on a slab in our DFT code, with a search for lower electronic states (159 atoms): 542 s on 32 vCPUs (AMD EPYC).", "rev-vdW-DF2 force constants of an adsorbate by finite differences in our DFT code, 8 runs (159 atoms): 1,440 to 3,158 s each on 16 vCPUs (AMD EPYC, Intel Xeon)."]}